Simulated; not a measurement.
{"formula": "Na2SrI2Br2", "space_group": "C2/m", "property": "band gap", "method": {"name": "HSE06, without phonons or spin–orbit coupling, but for the values that name the coupling", "program": "dft"}, "notes": ["HSE06's band edges were sought on its k-mesh, at points where the ground state's bands lie at or near their edges, and where its own levels pointed to a narrower gap. So a place that symmetry doesn't fix is usually taken from those bands, and is only rough.", "The change that spin–orbit coupling makes to the gap is from HSE06 made self-consistent with it.", "Coordinates of k are in the reciprocal axes of the conventional cell."], "caution": "The crystal's structure or ground state is in some doubt; see the notes after the results.", "structure": {"cell": {"a": 15.817, "b": 4.437, "c": 7.489, "beta": 112.27}, "sites": [["Na", "4i", 0.2699, 0, 0.277], ["Sr", "2a", 0, 0, 0], ["I", "4i", 0.1191, 0, 0.4555], ["Br", "4i", 0.3641, 0, 0.005]], "relaxed_in": "r²SCAN+rVV10", "starting_structure": "a calculated one from the Alexandria database"}, "values": {"band_gap_eV": 4.26, "gap_type": "indirect, but nearly direct", "valence_top_at": "near k = (0.01, 0.13, 0)", "conduction_bottom_at": "Γ", "least_direct_gap_eV": 4.28, "least_direct_gap_at": "Γ", "band_gap_with_spin_orbit_eV": 4.0, "gap_type_with_spin_orbit": "direct, or nearly so", "least_direct_gap_with_spin_orbit_eV": 4.0}, "ground_state": {"method": "r²SCAN+rVV10", "program": "dft", "energy_above_hull_meV_per_atom": 75, "band_gap_eV": 3.84, "band_gap_with_spin_orbit_eV": 3.61, "magnetic_order": "none"}, "notes_on_the_results": {"notes": ["At their nearest, the two edges' k-points lie 0.18 Å⁻¹ apart.", "The remaining notes are on the crystal's structure and ground state.", "The crystal's relaxation moved far from the starting structure.", "The crystal's relaxation began in space group P-1 with 7 atoms in the primitive cell, and ended within 0.03 Å of the higher symmetry of space group C2/m."], "on_the_method": {"known_error": "In our tests on ten ionic halides to which it gave 4 to 6 eV, HSE06 was 1.1 to 2.6 eV narrower than the measured band gap."}}, "run_times": {"this_property": ["HSE06 single point with band energies, 2 runs (7 atoms): 11 s (16 k-points, bands at 1 k-point) and 24 s (40 k-points, bands at 8 k-points) on 16 vCPUs (Intel Xeon).", "HSE06+SOC single point with band energies (7 atoms, 16 k-points, bands at 1 k-point): 39 s on 16 vCPUs (Intel Xeon).", "Together these used 20 vCPU-minutes."]}}